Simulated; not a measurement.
{"formula": "Ba2AuGe3", "space_group": "Fmmm", "property": "orbital make-up of the electronic states", "method": {"name": "r²SCAN, with Löwdin's projections of the states", "program": "our DFT code", "known_error": "In our tests on 61 crystals, our DFT code and VASP agreed within 0.05 eV on a centre and 1 point on a share nine times in ten, but another choice of orbitals often changes a share by 10 to 60% of itself, and typically moves a centre by 0.1 eV, or by 0.3 for an early metal's d and 0.7 for a metal's p."}, "notes": ["Our DFT code projects the states on free atoms' orbitals, made orthogonal by Löwdin's method, and our own script averages over energy, so counts and shares are approximate.", "A shell's centre is the mean energy of the middle 80% of its filled states, over all its element's atoms, and its marks are the means around their 10% and 90% points. Its count includes its share of the bonds, so a formally empty shell has one too.", "Energies are from the Fermi level, and states are counted down to −12 eV, or −17 for Ba 5p, Ge 4s and Ge 4p. A shell may have gaps between its marks, so its centre is a mean and needn't be a level. Weight in a distant band can pull a mark far out, and the centre too.", "Densities of states are of both spins, and are converged to about 5%, except beside narrow peaks and in dips. Those at the Fermi level are averaged over about 0.1 eV, so beside a steep edge they take in its tail.", "The rest of the states lies in shells that aren't named, such as most elements' outer s, or in no orbital, as between the atoms. Most metals' empty p shells aren't projected on, so their neighbours' counts and shares take in part of that weight.", "The empty d shell of Ba is projected on for the shares, and not for the counts.", "The d shell of Ba is wide enough to take in part of the neighbours' states, so its weight at the Fermi level can be too high.", "These states are calculated without spin–orbit coupling, which would split Au 5d and Ba 5p."], "values": {"filled_shells": {"Ba 5p": {"electrons_per_atom": 6.0, "centre_eV": -13.85, "lower_mark_eV": -14.1, "upper_mark_eV": -13.2}, "Au 5d": {"electrons_per_atom": 9.7, "centre_eV": -4.99, "lower_mark_eV": -5.8, "upper_mark_eV": -4.0}, "Ge 4s": {"electrons_per_atom": 1.5, "centre_eV": -8.66, "lower_mark_eV": -10.8, "upper_mark_eV": -3.8}, "Ge 4p": {"electrons_per_atom": 3.4, "centre_eV": -2.73, "lower_mark_eV": -7.6, "upper_mark_eV": -0.7}}, "states_at_the_fermi_level_per_eV_per_atom": 0.14, "mean_states_per_eV_per_atom_in_ranges_from_the_fermi_level": {"−1.5 to 0 eV": 0.38, "−0.3 to 0 eV": 0.16, "0 to 0.3 eV": 0.28, "0 to 1.5 eV": 0.41}, "shares_at_the_fermi_level_percent": {"Ge 4p": 45, "Ba 5d": 41, "Au 5d": 3, "Ge 4s": 2, "the rest": 9}, "states_at_the_fermi_level_per_eV_per_atom_of_its_element": {"Ba 5d": 0.18, "Au 5d": 0.022, "Ge 4s": 0.007, "Ge 4p": 0.13}}, "structure": {"cell": {"a": 8.826, "b": 9.942, "c": 15.248}, "sites": [["Ba", "8f", 0.25, 0.25, 0.25], ["Ba", "8h", 0, 0.2469, 0], ["Au", "8i", 0, 0, 0.3335], ["Ge", "8i", 0, 0, 0.1643], ["Ge", "16n", 0.2482, 0, 0.0822]], "relaxed_in": "r²SCAN", "starting_structure": "a calculated one, made by putting other elements into a structure from the Materials Project or the Crystallography Open Database and relaxing it with the learned potential PET-OMat"}, "ground_state": {"method": "r²SCAN", "program": "our DFT code", "energy_above_hull_meV_per_atom": 0, "magnetic_order": "none"}, "notes_on_the_results": {"notes": ["Within 1.5 eV of the Fermi level the density of states, per eV and atom and averaged over about 0.1 eV, is highest (0.90) at the lower end of that range. Within 1.5 eV of the Fermi level it is lowest (0.13) at −0.10 eV."]}, "run_times": {"this_property": ["Our DFT code, r²SCAN single point with density of states, 2 runs (12 atoms, 6×6×6 k-mesh, 11×11×11 k-mesh for the density of states): 41 to 50 s each on 16 vCPUs (AMD EPYC).", "Of these, the runs added for the analysis of the shells (methods run: r²SCAN) used 13 vCPU-minutes.", "Of these, the runs added for the analysis of the Fermi level (methods run: r²SCAN) used 11 vCPU-minutes.", "A calculation may also rest on runs that weren't added for it."]}}